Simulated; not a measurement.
{"formula": "BAs0.969N0.031", "space_group": "F-43m", "property": "random alloy", "of": {"alloy": "BAs1-xNx", "x": 0.031}, "method": {"name": "r²SCAN on a special quasirandom cell of 130 atoms, at 0 K and without the entropy of mixing; the gap is HSE06's without spin–orbit coupling, self-consistent on one k-point, plus what a dense mesh adds in the end members, and with degenerate band edges averaged", "program": "The DFT code, and icet 4.0 for the arrangement", "known_error": "In our tests on 14 alloys of tetrahedral semiconductors, the gap (with spin–orbit coupling, where that was calculated) was on average 0.2 eV narrower than the measured one (mostly at low temperature)."}, "notes": ["In our tests two codes' mixing energies differed by up to 1.3 meV per atom, which here would be 0.09 eV in the interaction parameter.", "The cell holds only 2 N atoms, so it is a rough stand-in for a random alloy, above all for the bowing.", "The distances are means over each shared site's 4 nearest atoms.", "Our list of phases has no other structure of this formula, so none was compared.", "Coordinates of k are in the reciprocal axes of the conventional cell."], "structure": {"cell": {"a": 4.75}, "sites": [["B", "4a", 0, 0, 0], [{"As": 0.969, "N": 0.031}, "4c", 0.25, 0.25, 0.25]], "relaxed_in": "r²SCAN", "starting_structure": "one between the relaxed BAs and BN, both begun in the structure of BAs, which is a measured one from the Crystallography Open Database"}, "values": {"band_gap_eV": 1.88, "band_gap_with_spin_orbit_eV": 1.82, "gap_type": "indirect", "valence_top_at": "Γ", "conduction_bottom_at": "near k = (0.78, 0, 0)", "gaps_to_the_conduction_edge_at_other_points_eV": {"X": 2.12}, "bowing_at_this_x_eV": 3.25, "end_members_gaps_in_this_structure_eV": {"BAs": 1.83, "BN": 5.79}, "mixing_energy_meV_per_atom": 56.2, "interaction_parameter_eV_per_shared_site": 3.772, "formation_energy_eV_per_atom": -0.085, "density_g_per_cm3": 5.2, "volume_Å3_per_atom": 13.4, "volume_above_vegards_law_percent": 0.2, "mean_nearest_neighbour_distances_Å": {"B–As": 2.07, "B–N": 1.71}}, "ground_state": {"method": "r²SCAN", "program": "dft", "energy_above_hull_meV_per_atom": 76}, "notes_on_the_results": {"notes": ["The gap with spin–orbit coupling is HSE06's, less the 0.06 eV that the coupling takes from r²SCAN's gap in this cell.", "The bowing is of the gap from Γ to near k = (0.78, 0, 0), which is 1.83 eV in BAs and 6.44 in BN.", "Among measured and predicted phases the hull is of B6As (R-3m), As and BN (P6_3/mmc), and lies 20 meV per atom below the end members in this structure, from which the mixing energy is taken.", "The structure is the supercell's average, in BAs's symmetry, and the atoms lie up to 0.36 Å from its sites. A learned potential took the relaxation's first steps, and DFT finished it.", "The formation energy is relative to α-rhombohedral B, black As (not its usual form) and N₂ molecules."]}, "run_times": {"this_property": ["r²SCAN single point, 6 runs (2 atoms): from 1 s (11×11×11 k-mesh) to 4 s (520 k-points) on 4 vCPUs, summing to 12 s.", "r²SCAN relaxation, 2 runs (2 atoms): 2 s (7×7×7 k-mesh, 3 steps) and 2 s (9×9×9 k-mesh, 4 steps) on 4 vCPUs.", "r²SCAN relaxation (130 atoms, 2×2×2 k-mesh, 5 steps): 17 min on 16 vCPUs (AMD EPYC).", "r²SCAN single point with band energies, 6 runs (2 atoms): from 1 s (7×7×7 k-mesh, bands at 8 k-points) to 2 s (65 k-points, bands at 4 k-points) on 4 vCPUs, summing to 8 s.", "r²SCAN single point with band energies (130 atoms, 1 k-point, bands at 19 k-points): 7.1 min on 16 vCPUs (AMD EPYC).", "The learned potential PET-MAD, first guess at the structure, which DFT may not use (2 atoms): 12 s on 4 vCPUs (Intel Xeon).", "The learned potential PET-MAD, relaxations of the shaken end members, with the choice of their supercell (130 atoms): 47 s on 4 vCPUs (Intel Xeon).", "HSE06 single point with band energies, 4 runs (2 atoms, bands at 4 k-points): from 3 s (65 k-points) to 14 s (8×8×8 k-mesh) on 16 vCPUs (AMD EPYC), summing to 35 s.", "icet and the learned potential PET-MAD, search for a special quasirandom structure, and its relaxation to start DFT from (130 atoms): 48 s on 4 vCPUs (AMD EPYC).", "r²SCAN+SOC single point with band energies, 2 runs (2 atoms, 65 k-points, bands at 4 k-points): 2 to 5 s each on 4 vCPUs (Intel Xeon).", "r²SCAN+SOC single point with band energies (130 atoms, 1 k-point, bands at 2 k-points): 43 min on 16 vCPUs (AMD EPYC).", "HSE06 single point with unfolded bands (130 atoms, 1 k-point, bands at 4 k-points): 60 min on 16 vCPUs (AMD EPYC).", "Together these used 34 vCPU-hours.", "Its runs, timed or not, include those on its pure end members."]}}